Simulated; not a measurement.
{"formula": "SrSnO3", "space_group": "I4/mcm", "property": "point defect", "of": {"defect": "V on Sn's site"}, "method": {"name": "r²SCAN supercell at one k-point, searched from several starting structures in PBEsol, corrected for its size, and set against HSE06's band edges", "program": "VASP 6.6.1, with our DFT code for the band edges and the permittivity, and pydefect 0.10.1 for the correction", "known_error": "Twenty-nine levels of Ti to Cu, nearly all in tetrahedral semiconductors, were 0.2 eV from measured ones on average, but both in gaps of over 3.5 eV were 0.8 too high; formation energies were 0.5 eV off for Schottky and Frenkel pairs, nearly all in halides, and a like calculation of neutral oxygen vacancies was 0.8 eV off."}, "notes": ["Charges from +1 to −1 were calculated, in a supercell of 60 atoms whose images lie 9.9 Å apart. There, at one mean-value k-point, away from Γ, VASP relaxed twelve defect structures with PBEsol, and then, with r²SCAN, the best at each charge that the defect held. A relaxation stops, often at its first step in the second functional, once it is predicted to gain under 4 meV more in the first or 8 meV in the second, and that gain is counted. One that runs out of steps may have up to 50 meV left. The size correction (after Kumagai and Oba) uses a static permittivity of 15.2 to 18.8 by axis.", "Where V has a partly filled d or f shell, its levels are less sure, since r²SCAN misplaces such a shell.", "The remaining notes are on the crystal's structure and ground state.", "A real form can lie above another if it is made at high pressure or temperature. DFT can also misrank two forms, as r²SCAN puts rutile above anatase, and hcp Co above bcc.", "The gap in r²SCAN is typically 20 to 30% too narrow, by our tests."], "caution": "Some of these results are doubtful; see the notes after them.", "values": {"host_band_gap_eV": 3.48, "stable_charges": [1, 0, -1], "transition_levels": [{"charges": "+1/0", "above_valence_band_eV": 2.54, "below_conduction_band_eV": 0.94}, {"charges": "0/-1", "above_valence_band_eV": 3.38, "below_conduction_band_eV": 0.09}], "formation_energy_with_fermi_level_at_valence_band_top_eV": {"+1": -1.53, "0": 1.0, "-1": 4.39}, "formation_energy_with_fermi_level_in_mid_gap_eV": 0.2, "growth_for_these_energies": {"favours_the_defect": "most", "chemical_potentials_from_elements_at_0_K_eV": {"V": -3.15, "Sn": 0.0}, "in_equilibrium_with": ["elemental Sn", "solid SnO₂ from the Materials Project", "solid Sr₃V₂O₈ from the Materials Project"]}, "unpaired_electrons": {"+1": 0, "0": 1, "-1": 2}, "capture_of_a_carrier": {"charge_before": 0, "captures": "hole", "zero_phonon_line_eV": 2.54, "relaxation_energy_eV": 0.86, "mean_phonon_energy_meV": 74, "huang_rhys_factor": 11.7, "classical_barrier_to_nonradiative_capture_eV": 0.82, "emission_peak_if_radiative_eV": 1.68, "emission_width_at_300_K_eV": 0.63}}, "structure": {"cell": {"a": 5.675, "c": 8.225}, "sites": [["Sr", "4b", 0, 0.5, 0.25], ["Sn", "4c", 0, 0, 0], ["O", "4a", 0, 0, 0.25], ["O", "8h", 0.1979, 0.6979, 0]], "relaxed_in": "r²SCAN", "starting_structure": "a calculated one from the Materials Project"}, "ground_state": {"method": "r²SCAN", "program": "our DFT code", "energy_above_hull_meV_per_atom": 7, "magnetic_order": "none"}, "notes_on_the_results": {"notes": ["Aligned by the mean electrostatic potential, HSE06's valence-band top lies 0.82 eV below r²SCAN's, and its conduction-band bottom 0.09 eV above r²SCAN's, whose gap is 2.57 eV with the supercell's settings. These values leave out spin–orbit coupling, which hardly changes the ground state's gap. Unless it is said below, a deep level stays put while those edges move, so its depth changes by that edge's shift.", "At a charge of +1, it has 6 O at 1.90 to 1.95 Å, where Sn had 6 O at 2.05 Å. At a charge of 0, with one unpaired electron and 88% of the atoms' spin on one V, it has 6 O at 1.90 to 2.03 Å, where Sn had 6 O at 2.05 Å. At a charge of −1, with two unpaired electrons and 97% of the atoms' spin on one V, it has 6 O at 2.02 to 2.06 Å, where Sn had 6 O at 2.05 Å.", "At a charge of 0 the defect can capture a hole from the valence-band top, which frees 2.54 eV. The atoms then move, by 1.4 amu^½ Å in mass-weighted distance, and give 0.86 eV to phonons, so the emission peaks at 1.68 eV. Of that relaxation, 0.40 eV is the correction for the cell's size, mostly for the ions' polarisation beyond it. The motion and its forces are only those within the cell. By the forces that set off that motion, the phonons' mean energy is 74 meV, and so the Huang–Rhys factor is 12. That makes the band 0.59 eV wide at half its height in the cold, and 0.63 eV at 300 K. The two states' parabolas cross 0.82 eV up, which is the classical barrier to capture without light. Any error in HSE06's gap passes into these energies. Stiff modes rule the phonons' mean energy, so the Huang–Rhys factor is a lower bound. This isn't the light of a transition within V's own d or f shells, which wasn't calculated. The hole is taken from its band's edge, though by this method it first traps itself in this crystal, by 0.48 eV, which would lower the zero-phonon line by as much. In our tests in GaN, this method's emission peaks were 0.15 to 0.9 eV too low.", "O₂ is taken as no richer than at 1000 K and 1 bar, and all else is at 0 K. With the Fermi level less than 1.53 eV above the valence-band top its energy is below zero, so it would form until it had pushed the Fermi level back.", "The level (0/−1) lies so near the conduction-band bottom that the charge −1 may not be stable. Only the nearest neighbours are listed, so longer bonds may be left out. HSE06 often makes so wide a gap too narrow, by a few tenths of an eV or, in the widest, by over 2 eV, so levels may lie further from one edge or both than is given, and one just inside the true gap may be missed. The edges' error also passes into the formation energies of charged states, and of those with a shallow or localised carrier.", "The remaining notes are on the crystal's structure and ground state.", "The crystal lies 7 meV per atom above another structure of this formula, a measured one (COD 9014162) in space group Pnma."]}, "run_times": {"this_property": ["Our DFT code, HSE06 single point with band energies (10 atoms, 75 k-points, bands at 3 k-points): 27 s on 16 vCPUs (AMD EPYC).", "Our DFT code, r²SCAN single point with band energies (10 atoms, 5×5×5 k-mesh, bands at 4 k-points): 6 s on 4 vCPUs (AMD EPYC).", "Our DFT code, r²SCAN DFPT Γ-point phonons, permittivity and Born charges with their ground state (10 atoms, 5×5×5 k-mesh, further k-points of its own for the field's response): 19 s on 16 vCPUs (AMD EPYC).", "pydefect, finite-size charge corrections, 13 runs: 2 to 3 s each on 4 vCPUs (AMD EPYC), summing to 35 s.", "Its runs, timed or not, include those on the perfect crystal, and any on an element, but not those behind its hull of competing phases."]}}